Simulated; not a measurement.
{"formula": "C7H8FNO2S", "space_group": "P2_1/c", "property": "spin–orbit splittings at the band edges", "method": {"name": "r²SCAN with spin–orbit coupling", "program": "dft", "known_error": "In our tests on 11 semiconductors with no atom heavier than tellurium, r²SCAN's split-off energies were typically 5% under the measured ones (in Carrier and Wei, arXiv:cond-mat/0403409), while its gaps are usually too narrow, and its spin splittings have had only one test against measurement (Sakano et al., arXiv:1205.3005)."}, "notes": ["The bands, and so the gap, were made self-consistent with spin–orbit coupling, with no atom moved.", "The crystal has an inversion, which with time reversal keeps every level twofold, so no band's spins are split.", "The remaining notes are on the crystal's structure and ground state.", "In a crystal of molecules, the gap in r²SCAN+rVV10 was typically 35 to 45% narrower than by G₀W₀ in our tests."], "structure": {"cell": {"a": 16.285, "b": 4.982, "c": 9.811, "beta": 99.96}, "sites": [["C", "4e", 0.0797, -0.0001, 0.4065], ["C", "4e", 0.2791, 0.5435, 0.8719], ["C", "4e", 0.2999, 0.6901, -0.006], ["C", "4e", 0.3283, 0.1727, 0.3456], ["C", "4e", 0.3699, 0.6203, 0.09], ["C", "4e", 0.3973, 0.2474, 0.4415], ["C", "4e", 0.4161, 0.0999, 0.5623], ["H", "4e", 0.0254, 0.1305, 0.4011], ["H", "4e", 0.0621, 0.7113, 0.9058], ["H", "4e", 0.1254, 0.0482, 0.4981], ["H", "4e", 0.1936, 0.686, 0.2683], ["H", "4e", 0.2614, 0.6419, 0.5145], ["H", "4e", 0.3118, 0.2815, 0.2492], ["H", "4e", 0.3877, 0.7325, 0.1851], ["H", "4e", 0.4361, 0.0851, 0.9226], ["O", "4e", 0.0676, 0.5314, 0.6381], ["O", "4e", 0.1479, 0.1547, 0.7613], ["N", "4e", 0.2088, 0.6147, 0.7705], ["S", "4e", 0.1229, 0.0668, 0.258], ["F", "4e", 0.4822, 0.176, 0.6576]], "relaxed_in": "r²SCAN+rVV10", "starting_structure": "a measured one from the Crystallography Open Database"}, "values": {"r²SCAN_gap_without_the_coupling_eV": 4.01, "r²SCAN_gap_with_the_coupling_eV": 4.01, "valence_top_at": "Γ", "conduction_bottom_at": "Γ", "valence_spin_splitting_meV": 0, "valence_spin_splitting_coefficient_α_eV_Å": 0, "conduction_spin_splitting_meV": 0, "conduction_spin_splitting_coefficient_α_eV_Å": 0}, "ground_state": {"method": "r²SCAN+rVV10", "program": "dft", "energy_above_hull_meV_per_atom": 271, "magnetic_order": "none"}, "notes_on_the_results": {"notes": ["Without the coupling, neither edge is a threefold level that lies clear of the other bands, so no split-off energy is given.", "The remaining notes are on the crystal's structure and ground state.", "Its volume ends 10% smaller than in the measured structure from which it began. The calculation leaves out thermal and zero-point expansion."]}, "run_times": {"this_property": ["r²SCAN single point, 2 runs (80 atoms): 14 s (12 k-points) and 37 s (48 k-points) on 16 vCPUs (Intel Xeon).", "r²SCAN single point with band energies, 2 runs (80 atoms, 12 k-points): 23 s (bands at 10 k-points) and 40 s (bands at 44 k-points) on 16 vCPUs (Intel Xeon).", "r²SCAN+SOC single point with band energies (80 atoms, 12 k-points, with a search for the band edges over many further k-points): 47 s on 16 vCPUs (Intel Xeon).", "Together these used 43 vCPU-minutes."]}}